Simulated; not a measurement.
{"formula": "RbK(O2)2", "space_group": "C2/m", "property": "relaxed structure and formation energy", "method": {"name": "r²SCAN", "program": "our DFT code", "known_error": "On oxides and halides in our tests, it missed measured formation enthalpies by 0.07 eV per atom and volumes by 1% on average. Its competing phases and elements may have used any of our builds. Put on one zero, their energies agreed within 0.13 meV per atom in nine of ten, but about one magnetic run in fifty ended in another state."}, "notes": ["A learned potential took the relaxation's first steps, and DFT finished it. No distortion of lower symmetry was looked for, except any that an order of spins or orbitals brings, so the crystal may be unstable against one.", "The hull is built from a list of measured and predicted phases of these elements, in the same method. Most of those were relaxed by a learned potential and then loosely by DFT, which in a few left the potential's cell as it was.", "A label such as O1 counts that element's sites, in the structure's order.", "The formation energy is relative to bcc Rb, bcc K and O₂ molecules.", "Our list of phases has no other structure of this formula, so none was compared.", "Where the moments lie on non-metals, the gap in r²SCAN can be far narrower than a hybrid functional's.", "r²SCAN can choose the wrong magnetic order, or give one to a crystal that really has none."], "caution": "Some of these results are doubtful; see the notes after them.", "structure": {"cell": {"a": 7.832, "b": 4.184, "c": 7.853, "beta": 121.98}, "sites": [["Rb", "2a", 0, 0, 0], ["K", "2d", 0, 0.5, 0.5], ["O", "4i", 0.1915, 0, 0.783], ["O", "4i", 0.2901, 0, 0.6872]], "relaxed_in": "r²SCAN", "before_relaxation": {"source": "a calculated one from the Alexandria database", "space_group": "C2/m", "cell": {"a": 8.049, "b": 4.075, "c": 7.992, "beta": 119.08}, "sites": [["Rb", "2a", 0, 0, 0], ["K", "2d", 0, 0.5, 0.5], ["O", "4i", 0.1938, 0, 0.7852], ["O", "4i", 0.2912, 0, 0.6867]]}}, "values": {"formation_energy_eV_per_atom": -0.939, "energy_above_hull_meV_per_atom": 1, "cohesive_energy_eV_per_atom": 3.1, "band_gap_eV": 0.13, "gap_is_direct": false, "least_direct_gap_eV": 0.36, "density_g_per_cm3": 2.87, "volume_Å3_per_atom": 18.19, "magnetic_order": "ferromagnetic", "kind_of_order_is_decided_in_this_method": true, "net_moment_μB_per_formula_unit": 2.0, "dimensions_of_bonding": 3, "is_polar": false, "nearest_neighbours_Å": {"O–O": 1.33, "K–O": 2.72, "Rb–O": 2.8}, "neighbours": {"Rb": "10 O (2 at 2.80, 4 at 2.96 and 4 at 2.97 Å)", "K": "10 O (2 at 2.72, 4 at 2.83 and 4 at 2.86 Å)", "O1": "1 O at 1.33 Å, 3 Rb (1 at 2.80 and 2 at 2.96 Å) and 2 K at 2.83 Å", "O2": "1 O at 1.33 Å, 3 K (1 at 2.72 and 2 at 2.86 Å) and 2 Rb at 2.97 Å"}, "shortest_distances_of_other_pairs_Å": {"Rb–K": 3.8}, "lowest_mixture_of_other_formulas": [{"formula": "KO2", "space_group": "Immm", "share_of_atoms": 0.5, "formation_energy_eV_per_atom": -0.945, "structure_is_by_analogy": true}, {"formula": "RbO2", "space_group": "Immm", "share_of_atoms": 0.5, "formation_energy_eV_per_atom": -0.936, "structure_is_by_analogy": true}], "energy_above_that_mixture_meV_per_atom": 1}, "repeats": [{"of": "relaxation and ground state", "report": ["VASP relaxed RbK(O₂)₂ again in r²SCAN, from our DFT code's structure but with its own starting spins, with VASP's own PAW files and energies of the elements. Our DFT code's values are in brackets.", "It has space group C2/m, with a = 7.836 Å (7.832 Å), b = 4.186 Å (4.184 Å), c = 7.860 Å (7.853 Å), β = 122.05° (121.98°), and no atom shifted by more than 0.007 Å within the cell.", "Formation energy: −0.941 eV per atom (−0.939).", "Volume: 18.21 Å³ per atom (18.19).", "Gap: 0.16 eV (0.13).", "Net moment: 2.00 μB per formula unit (2.00).", "Largest site moment: 0.33 μB (0.33).", "Magnetism: undecided, since the lowest states are too close to rank with confidence. One has opposed spins and no net moment, and the results here are for another, which is ferromagnetic, with a net moment of 2.00 μB per formula unit (μ₀M = 0.213 T). The moments within atomic spheres, whose radii are about 0.4 of each atom's shortest bond and so grow with it, are O1 0.32, O2 0.33 μB.", "This is the lowest state found from 15 collinear starts. On the structure relaxed from parallel spins, rougher runs with fewer k-points give the states these energies in meV per O, by the share of pairs that are opposed: parallel, 0; none of O2–O2 at 3.39 Å, none of O1–O2 at 3.51 Å and all of O1–O1 at 3.68 Å, +0.8; all of O2–O2 at 3.39 Å, none of O1–O2 at 3.51 Å and none of O1–O1 at 3.68 Å, +1.1. With each relaxed and with the full k-points, the best other state (all of O2–O2 at 3.39 Å, none of O1–O2 at 3.51 Å and all of O1–O1 at 3.68 Å) lies 2.6 meV per O higher. The gap depends on the order: in r²SCAN and on the same k-points, the other state, with opposed spins and no net moment, has a gap that is 0.21 eV wider. The list leaves out further states, from +2.9 up."], "run_times": {"this_calculation": ["The learned potential PET-OMat, finite-difference Hessian to precondition DFT's relaxation, 2 runs (6 atoms): 9 to 21 s each on 4 vCPUs."]}}], "notes_on_the_results": {"notes": ["The gap depends on the magnetic order: on the k-points of the final runs in r²SCAN, an order with opposed spins at +2.7 meV per O has a gap about 0.5 eV wider than the given order's.", "The band gap is indirect, from the zone-boundary point k = (1, 0, −1) to a point near k = (0, 0.49, 0). Both edges of the gap belong to the minority spin. The least direct gap within one spin lies at the zone-boundary point k = (1, 0, −1). Here k is in the reciprocal axes of the conventional cell."]}, "run_times": {"relaxation_and_ground_state": ["The learned potential PET-MAD, first guess at the structure, which DFT may not use (6 atoms): 10 s on 4 vCPUs (AMD EPYC).", "Our DFT code, r²SCAN single point, 15 runs: from 8 s (6 atoms, 192 k-points, light settings) to 40 s (12 atoms, 96 k-points, spin-polarised, light settings) on 4 vCPUs (Intel Xeon), summing to 5.0 min.", "Our DFT code, r²SCAN single point, 7 runs (spin-polarised): from 4 s (12 atoms, 96 k-points, light settings) to 32 s (12 atoms, 240 k-points) on 16 vCPUs, summing to 97 s.", "Our DFT code, r²SCAN relaxation, 2 runs (spin-polarised): 18 s (6 atoms, 405 k-points, 6 steps) and 66 s (12 atoms, 240 k-points, 4 steps) on 16 vCPUs (Intel Xeon).", "Our DFT code, r²SCAN single point (6 atoms, 192 k-points, spin-polarised, light settings): 24 s on 4 vCPUs (Intel Xeon).", "Our DFT code, r²SCAN single point with band energies, 2 runs (6 atoms, 480 k-points, spin-polarised): 6 s (bands at 14 k-points) and 18 s (bands at 283 k-points) on 16 vCPUs.", "Together these used 77 vCPU-minutes."]}}